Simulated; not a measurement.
{"property": "local vibrational modes of a defect", "host": "germanium", "formula": "Ge", "defect": "N on a site of Ge paired with an interstitial F", "symbol": "N_Ge–F_i", "charge": "0", "space_group_of_the_host": "Fd-3m", "series": ["Local modes of an interstitial F paired with another defect, in germanium", "Local modes of N_Ge–F_i in germanium, by charge", "Local modes of N_Ge–F_i(0) across hosts"], "method": "Every value is calculated by DFT, and not measured, in the plane-wave PAW program VASP 6.6.1, and is in the meta-GGA r²SCAN unless it's under another method's name. The cell has 64 sites, on the measured lattice (at 298 K, doi:10.1107/S0021889875010965), with a shifted 2×2×2 k-mesh, a cutoff of 500 eV and the PAW files F_GW_new, Ge_d and N_GW_new. Each run began with a rough one in PBEsol. The form and spin that it starts from were the lowest at this charge in HSE06, in a search of many sites, shapes and spins in our DFT code, on an earlier build, in which this charge is stable for some Fermi levels. That leaves out states whose carrier spreads into the host's bands. Such a search misses a lower form in about 4% of cases. r²SCAN relaxed that start, and moved each light atom (N#1 and F#2) by ±0.02 Å along three axes. The other force constants began as the perfect supercell's in r²SCAN, with guessed springs for new bonds. Those that a local mode needs were then calculated, by further moves along it, until at least 95% of it lay along calculated moves. That analysis is by our own code. To compare methods, r²SCAN, the screened hybrid HSE06 and the GGAs PBEsol and RPBE were each set to relax the defect in a cell of 64 sites with one k-point, and to move it there along the highest of those modes, up to three (only the highest of a degenerate set), allowing for a small change in their shape. All keep that one lattice. Each method's own would change its values. There is no dispersion term, spin–orbit coupling, temperature or zero-point expansion of the lattice.", "lab_check": "For modes of heavier atoms, r²SCAN passed a check against 45 measured lines in semiconductors, with none in an oxide. It found no mode for one. Its harmonic values of the rest were 2.0% off on average and 9% at worst, and its changes between defects in one host were 8% off, with the right sign in 269 of the 270 that were over 3%. HSE06 was about 2% off, and PBEsol and RPBE 3 to 4% too low. Over both H and heavier atoms, 45 isotope shifts were 4.6% off. Most of the measured lines were read in abstracts, reviews and tables, and no mode in a gap of the host's bands was among them.", "known_error": "No larger cell was tried in this host. In silicon, a cell of this size with this k-mesh mostly gave wavenumbers up to 3% lower than one of 216 sites, and another structure for H beside Pt or Ag. Harder PAW files at 950 eV changed 115 defects' modes by 0.5% on average and 7% at most. Moving every atom changed three defects' by at most 0.2%. A mode near a band's edge can count as local in one cell and not in another, and one can be missed if it's weakly localised, above all in a gap, or if it lies mostly on a displaced neighbour. Under 1,000 cm⁻¹ HSE06's values, which come from its forces, are now and then rough. ", "definitions": "A local mode here lies outside the perfect crystal's phonon bands (over 1% above their top, or in a gap and 2.5% clear of them), and has at least 30% of its kinetic energy on the light atoms and their neighbours. The defect's other atoms may have modes of their own, which are given apart, and only where they were calculated and lie over 2% above the bands. The point group is that of the atoms within about 3 Å of the defect, to 0.05 Å. Modes that it makes degenerate are given as one, at their mean, since the cell's shape and its k-points can split them, and can lower the point group too. Wavenumbers are harmonic unless they're called anharmonic, and are for each element's commonest isotope. Whether a mode shows in infrared absorption or Raman scattering isn't calculated. A light atom's force constants and own wavenumbers are with every other atom held, along its three principal axes, and aren't lines of a spectrum. Its quartiles are those of the wavenumbers among which its kinetic energy along that axis is shared once all atoms move. Inside the host's bands these are rough, since they rest mostly on the perfect crystal's force constants, and are no sharp lines. A small v is a vacancy.", "notes": ["In the search r²SCAN preferred a somewhat different structure, so in r²SCAN this one may be metastable.", "RPBE has no values, as by our test it relaxed to another structure, or put the unpaired electrons elsewhere."], "structure_in_r²SCAN": {"shape": "One N lies between the sites, with 3 Ge at 1.94 to 1.96 Å and 1 F at 2.46 Å. One F lies between the sites, with 1 Ge at 1.79 Å. A 4-fold site of Ge is empty, 1.10 Å from the N and 1.42 Å from the F. Those two atoms are 2.46 Å apart.", "point_group": "C1, but within 0.15 Å of Cs", "atoms_Å": {"N#1": "0.000 0.000 0.000", "F#2": "1.919 1.128 1.046", "Ge#3": "2.458 2.303 2.286", "Ge#4": "-0.681 -0.711 1.673", "Ge#5": "-0.680 1.674 -0.714", "Ge#6": "1.688 -0.707 -0.709"}, "largest_force_left_eV/Å": 0.007}, "electrons_in_r²SCAN": {"net_spin_μB": 0, "least_gap_within_one_spin_at_the_k_point_eV": 0.6, "energies_of_other_net_spins_above_it_unrelaxed_with_64_sites_and_one_k_point_eV": {"2 μB": 0.67}}, "top_of_the_host's_phonon_bands_in_r²SCAN": "297 cm⁻¹, from the force constants of a perfect cell of 216 sites.", "local_modes": [{"r²SCAN_wavenumber_cm⁻¹": 622, "degeneracy": 1, "lies": "110% above the host's phonon bands", "motion": "It mainly stretches Ge#3–F#2.", "shares_of_its_kinetic_energy": {"F#2": 0.76, "Ge#3": 0.13, "N#1": 0.11}, "moves_for_a_longest_of_1": {"N#1": "0.44 0.06 -0.01", "F#2": "-0.42 -0.63 -0.65", "Ge#3": "0.06 0.14 0.14"}, "changes_of_bonds_with_those_moves": {"N#1–Ge#4": 0.21, "N#1–Ge#5": 0.11, "N#1–Ge#6": -0.38, "F#2–Ge#3": 1.2}, "direction_of_F#2's_move": "11° from a ⟨111⟩ direction", "isotopes_in_r²SCAN": [{"change": "¹⁵N in place of ¹⁴N at N#1", "wavenumber_cm⁻¹": 620, "shift_cm⁻¹": -2.0}], "by_method_with_64_sites_and_one_k_point_cm⁻¹": {"r²SCAN": 623, "HSE06": 634, "PBEsol": 590}, "methods'_range_as_%_of_their_mean": 7.0}, {"r²SCAN_wavenumber_cm⁻¹": 579, "degeneracy": 1, "lies": "95% above the host's phonon bands", "shares_of_its_kinetic_energy": {"N#1": 0.92, "Ge#4": 0.04, "Ge#5": 0.04}, "moves_for_a_longest_of_1": {"N#1": "0.01 0.70 -0.71", "Ge#4": "-0.02 -0.04 0.07", "Ge#5": "0.02 -0.07 0.04"}, "changes_of_bonds_with_those_moves": {"N#1–Ge#4": 0.96, "N#1–Ge#5": -0.95}, "direction_of_N#1's_move": "1° from a ⟨110⟩ direction", "isotopes_in_r²SCAN": [{"change": "¹⁵N in place of ¹⁴N at N#1", "wavenumber_cm⁻¹": 561, "shift_cm⁻¹": -18.0}], "by_method_with_64_sites_and_one_k_point_cm⁻¹": {"r²SCAN": 574, "HSE06": 599, "PBEsol": 550}, "methods'_range_as_%_of_their_mean": 8.6}, {"r²SCAN_wavenumber_cm⁻¹": 546, "degeneracy": 1, "lies": "84% above the host's phonon bands", "shares_of_its_kinetic_energy": {"N#1": 0.85, "F#2": 0.06, "Ge#6": 0.04}, "moves_for_a_longest_of_1": {"N#1": "-0.83 0.41 0.37", "F#2": "-0.09 -0.14 -0.15", "Ge#3": "0.02 0.04 0.04", "Ge#4": "0.04 0.00 -0.05", "Ge#5": "0.04 -0.05 0.00", "Ge#6": "0.08 -0.04 -0.03"}, "changes_of_bonds_with_those_moves": {"N#1–Ge#4": -0.51, "N#1–Ge#5": -0.56, "N#1–Ge#6": 1.09, "F#2–Ge#3": 0.28}, "direction_of_N#1's_move": "21° from a ⟨111⟩ direction", "isotopes_in_r²SCAN": [{"change": "¹⁵N in place of ¹⁴N at N#1", "wavenumber_cm⁻¹": 530, "shift_cm⁻¹": -15.9}], "by_method_with_64_sites_and_one_k_point_cm⁻¹": {"r²SCAN": 551, "HSE06": 574, "PBEsol": 539}, "methods'_range_as_%_of_their_mean": 6.3}, {"r²SCAN_wavenumber_cm⁻¹": 345, "degeneracy": 1, "lies": "16% above the host's phonon bands", "shares_of_its_kinetic_energy": {"N#1": 0.81, "Ge#3": 0.07, "F#2": 0.06}, "moves_for_a_longest_of_1": {"N#1": "-0.51 -0.60 -0.61", "F#2": "0.17 -0.11 -0.14", "Ge#3": "0.02 0.09 0.09", "Ge#4": "0.03 0.04 0.02", "Ge#5": "0.03 0.01 0.05", "Ge#6": "-0.02 0.04 0.04"}, "changes_of_bonds_with_those_moves": {"N#1–Ge#4": 0.11, "N#1–Ge#5": 0.1, "F#2–Ge#3": 0.24}, "direction_of_N#1's_move": "4° from a ⟨111⟩ direction", "isotopes_in_r²SCAN": [{"change": "¹⁵N in place of ¹⁴N at N#1", "wavenumber_cm⁻¹": 336, "shift_cm⁻¹": -9.4}]}], "light_atoms_in_r²SCAN": [{"atom": "N#1", "neighbours_Å": {"Ge#4": 1.941, "Ge#5": 1.942, "Ge#6": 1.962}, "principal_axes": [{"axis": "-0.05 -0.69 0.72", "force_constant_eV/Å²": 16.0, "own_wavenumber_cm⁻¹": 557, "quartiles_cm⁻¹": [580, 580, 580]}, {"axis": "0.88 -0.37 -0.30", "force_constant_eV/Å²": 14.5, "own_wavenumber_cm⁻¹": 531, "quartiles_cm⁻¹": [550, 550, 550]}, {"axis": "0.47 0.62 0.63", "force_constant_eV/Å²": 5.94, "own_wavenumber_cm⁻¹": 340, "quartiles_cm⁻¹": [350, 350, 350]}]}, {"atom": "F#2", "neighbours_Å": {"Ge#3": 1.791}, "principal_axes": [{"axis": "-0.42 -0.63 -0.65", "force_constant_eV/Å²": 22.1, "own_wavenumber_cm⁻¹": 563, "quartiles_cm⁻¹": [620, 620, 620]}, {"axis": "-0.89 0.13 0.44", "force_constant_eV/Å²": 0.89, "own_wavenumber_cm⁻¹": 113, "quartiles_cm⁻¹": [30, 30, 90]}, {"axis": "0.20 -0.76 0.62", "force_constant_eV/Å²": 0.51, "own_wavenumber_cm⁻¹": 86, "quartiles_cm⁻¹": [10, 20, 120]}]}], "bonds_by_method_with_64_sites_and_one_k_point_Å": {"mean from N#1 to Ge#4, Ge#5 and Ge#6": {"r²SCAN": 1.95, "HSE06": 1.935, "PBEsol": 1.949}, "F#2–Ge#3": {"r²SCAN": 1.792, "HSE06": 1.781, "PBEsol": 1.805}}, "host_crystal": {"primitive_cell_Å": ["0.0000 2.8289 -2.8289", "-2.8285 -2.8288 0.0000", "0.0000 2.8289 2.8289"], "supercell_matrices": {"64 sites": [[2, 4, 2], [2, 0, 2], [2, 0, -2]]}}, "run_times": ["r²SCAN relaxation, force constants and local modes, in VASP, in the small cell, on a 2×2×2 k-mesh (65 atoms): 8,173 s on 32 vCPUs (AMD EPYC).", "r²SCAN relaxation and displacements, in VASP, in the small cell (65 atoms): 1,738 s on 16 vCPUs (AMD EPYC).", "HSE06 relaxation and displacements, in VASP, in the small cell (65 atoms): 4,484 s on 32 vCPUs (AMD EPYC).", "PBEsol relaxation and displacements, in VASP, in the small cell (65 atoms): 1,564 s on 16 vCPUs (AMD EPYC).", "RPBE relaxation and displacements, in VASP, in the small cell (65 atoms): 2,518 s on 16 vCPUs (AMD EPYC).", "r²SCAN single point at another spin, in VASP, in the small cell (65 atoms): 195 s on 32 vCPUs (AMD EPYC)."]}